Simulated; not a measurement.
{"formula": "Ca2Pd4GeP3", "space_group": "P-4m2", "property": "electric field gradients and quadrupole couplings", "method": {"name": "r²SCAN", "program": "dft", "known_error": "In our tests on 74 crystals, 83 quadrupole couplings of various elements lay typically 10% from the measured ones, and within 25% four times in five, though small ones can be far off."}, "notes": ["The gradients are for atoms at rest. Vzz is the tensor's principal value of largest size. A coupling is the size of eQVzz/h, for the isotope's tabulated quadrupole moment Q (Stone, IAEA, INDC(NDS)-0833, 2021). A site's number counts its element's sites in the structure's order."], "caution": "Some of these results are doubtful; see the notes after them.", "structure": {"cell": {"a": 4.157, "c": 10.125}, "sites": [["Ca", "2g", 0, 0.5, 0.2444], ["Pd", "1a", 0, 0, 0], ["Pd", "1b", 0.5, 0.5, 0], ["Pd", "2g", 0, 0.5, 0.6362], ["Ge", "1c", 0.5, 0.5, 0.5], ["P", "1d", 0, 0, 0.5], ["P", "2g", 0, 0.5, 0.8675]], "relaxed_in": "r²SCAN", "starting_structure": "a calculated one from the Alexandria database"}, "values": {"sites": {"Ca": {"Vzz_1e21_V_per_m2": 0.85, "asymmetry": 0.76, "Vzz_axis": "along c", "isotope": "43Ca", "quadrupole_coupling_size_MHz": 0.837, "highest_NQR_line_MHz": 0.168}, "Pd1": {"Vzz_1e21_V_per_m2": null}, "Pd2": {"Vzz_1e21_V_per_m2": null}, "Pd3": {"Vzz_1e21_V_per_m2": null}, "Ge": {"Vzz_1e21_V_per_m2": -12.5, "asymmetry": 0.0, "isotope": "73Ge", "quadrupole_coupling_size_MHz": 59.2, "highest_NQR_line_MHz": 9.86}, "P1": {"Vzz_1e21_V_per_m2": -3.12, "asymmetry": 0.0}, "P2": {"Vzz_1e21_V_per_m2": -0.83, "asymmetry": 0.19}}}, "ground_state": {"method": "r²SCAN", "program": "dft", "energy_above_hull_meV_per_atom": 96, "magnetic_order": "none"}, "notes_on_the_results": {"notes": ["In 10²¹ V/m², Vzz comes out as +2.1 (asymmetry 0.00) at Pd1, +1.15 (asymmetry 0.00) at Pd2 and −3.41 (asymmetry 0.73) at Pd3. That isn't given as a value, since it's what is left of large parts that cancel, on which our codes have disagreed.", "At Ge, P1 and P2, a coarser mesh of k-points may change the gradient by up to a quarter, or by 0.04 × 10²¹ V/m² where it is small."]}, "run_times": {"this_property": ["r²SCAN single point with electric field gradients (10 atoms, 2,250 k-points): 25 s on 16 vCPUs (AMD EPYC).", "r²SCAN single point with electric field gradients (10 atoms, 1,024 k-points): 50 s on 4 vCPUs (AMD EPYC).", "Together these used 10 vCPU-minutes."]}}